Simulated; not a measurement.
{"formula": "Mg9ZnIn2", "space_group": "P4/mmm", "property": "plasma frequency and Fermi velocity", "method": {"name": "r²SCAN", "program": "The DFT code and BoltzTraP2 26.3.1", "known_error": "In our tests on 28 metals, its plasma frequencies missed the measured ones by 13% in the median and were mostly too high, most of all in the magnets Fe and FeSn, at 1.7 and 2.6 times the measured."}, "notes": ["BoltzTraP2 interpolated the bands from 3641 irreducible k-points. The sums over the Fermi surface are at 300 K, without spin–orbit coupling. The plasma frequency is Drude's, unscreened. All electrons are taken to have one mean free path λ, which isn't calculated. Correlations that make electrons heavier are left out."], "structure": {"cell": {"a": 4.411, "c": 13.186}, "sites": [["Mg", "1a", 0, 0, 0], ["Mg", "2e", 0, 0.5, 0.5], ["Mg", "2g", 0, 0, 0.3288], ["Mg", "4i", 0, 0.5, 0.1575], ["Zn", "1c", 0.5, 0.5, 0], ["In", "2h", 0.5, 0.5, 0.3292]], "relaxed_in": "r²SCAN", "starting_structure": "a calculated one from the Alexandria database"}, "values": {"plasma_frequency_eV": 7.25, "rms_fermi_velocity_1e5_m_per_s": 10.8, "resistivity_times_mean_free_path_1e-16_ohm_m2": 10.5, "lowest_plasma_frequency_eV": 6.87, "highest_plasma_frequency_eV": 7.44, "resistivity_times_mean_free_path_along_best_axis_1e-16_ohm_m2": 10.0, "resistivity_times_mean_free_path_along_worst_axis_1e-16_ohm_m2": 11.5}, "ground_state": {"method": "r²SCAN", "program": "dft", "energy_above_hull_meV_per_atom": 24, "magnetic_order": "none"}, "notes_on_the_results": {"notes": ["The plasma frequency is 7.44 eV in the ab plane and 6.87 along c, with a root mean square of 7.25. On their own k-mesh, these sums have 0.37 states per eV and atom at the Fermi level.", "The resistivity times λ is 10.0 × 10⁻¹⁶ Ω m² in the ab plane and 11.5 along c, with a harmonic mean of 10.5."]}, "run_times": {"this_property": ["r²SCAN single point with band energies, 12 runs (12 atoms, 243 k-points): from 9 s (bands at 44 k-points) to 56 s (bands at 1,820 k-points) on 16 vCPUs (AMD EPYC), summing to 4.3 min.", "BoltzTraP2, band interpolation and Boltzmann transport, 5 runs (12 atoms): from 15 s (11 bands, 44 irreducible k-points) to 25 s (12 bands, 1,320 irreducible k-points) on 4 vCPUs (AMD EPYC), summing to 86 s.", "BoltzTraP2, band interpolation and Boltzmann transport (12 atoms, 12 bands, 3,641 irreducible k-points): 84 s on 32 vCPUs (Intel Xeon).", "Together these used 2.0 vCPU-hours."]}}